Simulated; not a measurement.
{"formula": "Pb5Zr4TiO15", "space_group": "Cm", "property": "point defect", "of": {"defect": "Pb vacancy", "site": ["Pb", "2a", -0.0019, 0, 0.7963]}, "method": {"name": "HSE06 supercell at one k-point, with the atoms held where r²SCAN left them after a search in PBEsol, and corrected for its size", "program": "VASP 6.6.1, with our DFT code for the band gap and the permittivities, and pydefect 0.10.1 for the correction", "known_error": "This sort of defect wasn't checked systematically, but donors' levels deeper than 0.1 eV were 0.3 eV from measured ones on average, and anion vacancies' 0.5 eV; it binds localised holes less deeply than our study in r²SCAN, by up to 2 eV in the widest gaps."}, "notes": ["At a charge of 0 or above, the vacancy's holes can bond the anions around it in many ways. So further starting structures brought those anions together, or moved one towards the empty site. The most promising new structures, if any, were also relaxed in r²SCAN, and count where it finds them clearly lower. A still lower one isn't ruled out.", "Only the nearest neighbours are listed, so longer bonds may be left out.", "In such a compound of Pb and Ti, HSE06's gap may be too wide as well as too narrow, and the levels' depths err with it.", "The remaining notes are on the crystal's structure and ground state.", "In a wide-gap oxide of Ti, V, Nb, Ta, Mo or W, the gap in r²SCAN is typically 0 to 15% below the measured edge of absorption, by our tests.", "With spin–orbit coupling a gap in r²SCAN is usually too narrow, so it needn't be nearer the real one than the gap without."], "caution": "Some of these results are doubtful; see the notes after them.", "structure": {"cell": {"a": 5.959, "b": 5.865, "c": 20.567, "beta": 90.74}, "sites": [["Pb", "2a", 0, 0, 0], ["Pb", "2a", 0.0004, 0, 0.204], ["Pb", "2a", -0.0019, 0, 0.7963], ["Pb", "2a", -0.0017, 0, 0.408], ["Pb", "2a", 0.9945, 0, 0.5936], ["Zr", "2a", 0.4425, 0, 0.704], ["Zr", "2a", 0.4457, 0, 0.315], ["Zr", "2a", 0.4443, 0, 0.9077], ["Zr", "2a", 0.4455, 0, 0.1115], ["Ti", "2a", 0.468, 0, 0.5099], ["O", "2a", 0.3956, 0, 0.6049], ["O", "2a", 0.4003, 0, 0.0126], ["O", "2a", 0.4, 0, 0.421], ["O", "2a", 0.3993, 0, 0.8088], ["O", "2a", 0.402, 0, 0.2165], ["O", "4b", 0.1554, 0.2525, 0.5147], ["O", "4b", 0.1613, 0.2368, 0.7122], ["O", "4b", 0.1637, 0.2364, 0.1196], ["O", "4b", 0.1655, 0.2375, 0.3231], ["O", "4b", 0.1624, 0.2363, 0.9157]], "relaxed_in": "r²SCAN", "starting_structure": "a calculated one from the Materials Project"}, "values": {"host_band_gap_eV": 3.99, "stable_charges": null, "transition_levels": [{"charges": "+1/-2", "above_valence_band_eV": null, "below_conduction_band_eV": null}]}, "ground_state": {"method": "r²SCAN", "program": "our DFT code", "energy_above_hull_meV_per_atom": 34, "magnetic_order": "none"}, "notes_on_the_results": {"notes": ["Charges from +2 to −2 were calculated, in a supercell of 125 atoms whose images lie 9.3 Å apart. There, at one mean-value k-point, away from Γ, VASP relaxed 32 defect structures with PBEsol, and then, with r²SCAN, the best at each charge that the defect held. A relaxation stops, often at its first step in the second functional, once it is predicted to gain under 4 meV more in the first or 8 meV in the second, and that gain is counted. One that runs out of steps may have up to 50 meV left. The size correction (after Kumagai and Oba) uses a static permittivity of 22 to 62 by axis. Of three sites it is on the one that is lowest at a charge of −2, by 0.01 and 0.48 eV in PBEsol. Its other charges were started only there, and on another site its levels may differ. Of the five sites that Pb has, only three were calculated.", "VASP then ran HSE06 on four of the defect's structures and on the perfect cell, with the atoms held. Those are the states that were stable in r²SCAN or might become so, and the hybrid hasn't tested any other charge. The valence-band top is the perfect cell's highest level, moved by r²SCAN's step from its k-point to the true top, and the gap of 4.0 eV is HSE06's by our DFT code. These values leave out spin–orbit coupling, which narrows the ground state's gap by 0.20 eV.", "The study in r²SCAN has these doubts. A hole traps itself beside it by 0.26 eV, and in the perfect crystal by perhaps 0.29 eV, so the defect hardly binds it, and the energy and levels at a charge of −1 aren't counted. Whether a charge more positive than 0 is stable isn't known, since that turns on an energy that this method can't give. The hybrid ran only on its structures, so a level beside a charge of −1 isn't settled here either.", "As the Fermi level rises through the gap, the defect's charge seems to go from +1 to −2. (+1/−2) isn't settled, and came out 0.33 eV above the valence-band top and 3.66 eV below the conduction-band bottom. It takes more than one electron at once (negative U), and there the charge 0 lies 0.37 eV higher and −1 lies 0.30 eV higher by a hydrogen-like estimate.", "Counting from the valence-band top, the study from r²SCAN's energies, in the same gap, has (+1/−1) unsettled at 0.26 eV; (−1/−2) at 0.26 eV. That study's energy at a charge of −1 isn't plain r²SCAN's, whose self-interaction tends to spread a carrier. The trapped hole's energy is taken from its orbital, as calculated in the same structure without that carrier. Not all of that study's levels are settled.", "At a charge of −2, its 3 nearest O (at first 2.40 to 2.43 Å away) move about 0.25 Å outwards. At a charge of +1, with one unpaired electron and 89% of the atoms' spin on two O, one O atom nearby moves 1.4 Å, and then has 1 O at 1.37 Å.", "At a charge of +1, HSE06 leaves a force of 1.8 eV/Å, net of any in the perfect cell, on an atom, so that state might gain up to some tenths of an eV by relaxing."]}, "run_times": {"this_property": ["Our DFT code, r²SCAN single point (25 atoms, 32 k-points): 38 s on 4 vCPUs (Intel Xeon Platinum 8259CL).", "Our DFT code, HSE06 single point with band energies (25 atoms, 25 k-points, bands at 4 k-points): 3.2 min on 16 vCPUs (AMD EPYC).", "Our DFT code, r²SCAN single point with band energies (25 atoms, 50 k-points, bands at 4 k-points): 32 s on 4 vCPUs (Intel Xeon 6975P-C).", "Our DFT code, r²SCAN DFPT Γ-point phonons, permittivity and Born charges with their ground state (25 atoms, 32 k-points, further k-points of its own for the field's response): 6.8 min on 4 vCPUs (Intel Xeon 6975P-C).", "pydefect, finite-size charge corrections, 41 runs: 2 to 7 s each on 4 vCPUs, summing to 2.3 min.", "Its runs, timed or not, include those on the perfect crystal, and the semilocal search for the defect's structures."]}}